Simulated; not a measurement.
{"material": "amorphous SiO₂/largely crystalline HfO₂ with an oxide layer of Li, at 3.6×10¹⁴ cations/cm²", "family": "thinner and thicker dipole layers between amorphous silica and largely crystalline hafnia", "design": {"dopant": "Li", "codopant": null, "share": 50, "cations": 4}, "added_cations_1e14_per_cm2": {"Li": 3.63}, "method": "Learned potentials made this structure. NEP89 quenched the two films, and PET-MAD relaxed them, and then, with every mass set to 25 u, melted the middle of the stack at 5000 K, held it at 3200 K for 4.5 ps, cooled it to 1400 K in 9 ps and then to 100 K, and relaxed it. r²SCAN at 500 eV (PAW, Γ point, dipole correction) then relaxed it for up to 12 steps, towards 0.12 eV/Å. Atoms tagged 0 stayed where the potentials put them, and those tagged 2 moved as one body. The undoped stacks' and crystalline oxides' values were calculated beforehand in the DFT code, with the same PAW files. A threshold shift is the vacuum step of a blank, which is the same stack with a layer of HfO₂, less this stack's. The blank's layer has as many cations as this one. What HSE06 adds to the blank is taken from a blank with eight. No cell was tested for whether bonds still join the silica to the hafnia.", "check_against_measurements": "At this dose the method failed its check. With La, Al and Y, mean shifts from the blank were 0.165 V off, where predicting no shift gives 0.166, though the three came out in the measured order. From the stack with no layer, which wasn't the check's zero, they were 0.05 V off. The measured values were interpolated or scaled from other doses, and the other elements and quantities are unchecked at this one. No measured shift was compared for Li.", "limits": "There is no silicon channel, gate metal or fixed charge, and the layer was put at the interface by hand. The potentials have no explicit long-range electrostatics. PET-MAD's energies favour large dipoles more than r²SCAN's do, so it probably exaggerates differences between layers. The slab's free faces can set its gap. The melt's height is fixed by an assumed volume for each oxide, which the added thickness mostly repeats.", "note": "This is one small glass. Its step scatters from glass to glass by 0.6 to 1.2 V, depending on the layer, so only the mean of many is a prediction. A state's shares are as the DFT code divides it among the atoms, and another division would give other shares.", "zero_of_the_shifts": "The blank only adds HfO₂ to HfO₂, which should shift nothing, yet its vacuum step lies 0.21 ± 0.05 V from that of the stack with no layer, for an unknown cause. So the zero of these shifts is unsure by about that much, and those from the blank were mostly more negative than the measured ones.", "threshold_shift_of_all_cells_V": {"mean": -0.721, "standard_error": 0.085, "cells": 127, "mean_from_the_stack_with_no_layer": -0.509}, "r2SCAN": {"vacuum_step_hafnia_less_silica_eV": -1.074, "slab_gap_eV": 4.286, "highest_filled_state_shares": {"O": 0.96, "Si": 0.0, "Hf": 0.04, "Li": 0.0}, "lowest_empty_state_shares": {"O": 0.47, "Si": 0.01, "Hf": 0.52, "Li": 0.0}, "threshold_shift_V": -0.882, "largest_force_left_eV_per_angstrom": 0.082, "dopants": {"Li": {"effective_coordination_number": 2.92, "oxygen_bond_angstrom": 1.917, "share_of_its_oxygens_on_Si": 0.75, "share_of_its_oxygens_on_Hf": 0.5}}, "Si_O_Si_bridges": 42, "oxygens_on_one_Si": 12, "O_O_bonds": 0}, "structure_from_the_learned_potentials": {"cell_angstrom": [10.5, 10.5, 27.0], "elements": "O O O O O Si O Si O O O O Si O Si O Si O Si O O O O Si O Si Si Si O Si O O O Si O Si Si O Si Si O O Si O O Si O Si O O O O O O O Si Si O O O O Si O O O O O O Si O O Si O O O O Hf O Hf Hf Hf Hf O O O O O O O Hf O O O O O O Hf O Hf Hf O O O O O O Hf O O O O Hf O Hf O O O Hf O Hf O O O O Hf O O O O O Hf Hf Hf O O Hf Hf O O Hf O Hf Hf Hf O Li O Li Li Li", "tags": "111010001010100110011111111010010001111111010010001100111010000001000010112111222221212221211121221211112122112121212222221122122212111112112112111111", "positions_angstrom": [[3.644, 2.197, 9.785], [2.633, 7.516, 9.749], [1.895, 5.144, 10.788], [7.817, 4.798, 7.992], [8.502, 2.485, 11.328], [1.522, 1.25, 6.241], [5.402, 3.393, 7.735], [4.64, 0.647, 6.372], [7.104, 8.96, 11.252], [2.52, 8.545, 5.421], [3.862, 6.54, 11.841], [1.077, 5.396, 6.722], [4.293, 0.833, 9.411], [9.558, 6.74, 7.953], [8.636, 4.002, 6.836], [9.313, 1.057, 9.184], [3.097, 6.089, 10.465], [3.071, 0.876, 6.127], [10.462, 2.067, 8.595], [4.714, 9.449, 12.41], [5.428, 7.329, 13.832], [7.902, 7.055, 9.697], [10.427, 1.383, 13.981], [8.709, 4.066, 11.734], [0.376, 2.637, 10.083], [0.307, 0.159, 13.002], [6.06, 10.095, 11.697], [1.106, 8.886, 6.139], [7.563, 4.412, 12.753], [4.436, 5.568, 5.74], [0.708, 10.421, 5.678], [10.32, 0.422, 11.492], [4.964, 9.688, 5.739], [10.241, 6.297, 6.534], [1.336, 2.779, 5.636], [9.558, 7.812, 13.649], [5.207, 6.198, 12.673], [0.281, 7.738, 16.967], [6.598, 0.485, 14.471], [9.644, 1.591, 10.679], [4.128, 5.029, 9.685], [9.03, 4.889, 10.29], [2.011, 4.146, 6.268], [10.108, 9.289, 13.375], [1.316, 8.785, 7.765], [4.153, 4.334, 8.22], [5.862, 1.958, 14.761], [5.995, 3.208, 6.211], [0.04, 7.7, 5.756], [4.352, 5.691, 7.361], [10.142, 4.141, 12.524], [8.514, 7.727, 14.875], [7.597, 3.036, 6.105], [9.241, 5.176, 5.866], [3.108, 10.093, 9.546], [4.698, 8.754, 13.915], [7.606, 7.427, 11.24], [9.753, 3.099, 7.577], [8.902, 7.272, 12.24], [5.626, 4.54, 5.346], [3.855, 8.33, 7.66], [4.02, 8.399, 6.03], [4.667, 7.1, 5.294], [5.421, 1.825, 5.607], [1.115, 1.322, 7.786], [5.489, 0.414, 10.462], [2.792, 3.655, 7.621], [5.012, 0.698, 7.957], [2.661, 8.774, 8.682], [3.067, 4.83, 5.226], [5.124, 4.783, 13.436], [8.626, 5.834, 8.922], [6.968, 2.622, 17.154], [5.576, 9.753, 14.853], [2.134, 2.044, 21.772], [3.65, 0.745, 15.997], [3.756, 9.932, 17.644], [5.214, 4.133, 16.03], [7.384, 8.442, 21.346], [2.132, 5.856, 20.25], [0.383, 8.443, 21.348], [0.384, 3.192, 21.348], [7.384, 6.969, 19.958], [0.501, 2.179, 16.341], [0.383, 9.694, 19.763], [0.314, 6.959, 14.328], [0.384, 1.72, 19.958], [5.634, 7.297, 21.772], [0.384, 4.444, 19.765], [3.81, 5.118, 17.325], [9.131, 9.736, 21.719], [3.02, 5.88, 15.619], [1.97, 5.44, 18.128], [9.356, 0.333, 17.924], [9.132, 2.044, 21.771], [3.188, 3.195, 17.284], [3.884, 8.442, 21.349], [7.382, 1.719, 19.957], [6.722, 3.957, 14.519], [5.633, 5.856, 20.25], [6.427, 6.422, 11.646], [9.264, 3.376, 17.845], [0.185, 4.816, 15.962], [3.175, 8.582, 14.338], [2.133, 7.295, 21.774], [2.048, 3.037, 14.318], [5.632, 0.606, 20.247], [9.133, 7.295, 21.773], [2.048, 0.262, 18.169], [1.15, 9.897, 15.812], [3.881, 4.442, 19.766], [0.39, 9.637, 17.633], [7.383, 9.693, 19.762], [2.01, 7.573, 15.57], [3.881, 9.692, 19.764], [3.16, 8.157, 17.144], [2.131, 9.737, 21.722], [2.132, 0.607, 20.248], [0.384, 6.97, 19.959], [9.133, 0.607, 20.246], [5.633, 2.046, 21.772], [5.632, 4.488, 21.724], [5.338, 0.655, 18.023], [8.896, 5.943, 18.033], [7.383, 3.191, 21.348], [3.883, 1.72, 19.959], [8.631, 3.035, 14.909], [3.883, 6.968, 19.962], [7.381, 4.443, 19.765], [2.13, 4.486, 21.725], [7.377, 4.569, 17.686], [9.133, 5.856, 20.249], [9.413, 6.457, 16.139], [1.924, 0.2, 13.146], [7.868, 0.403, 15.415], [1.916, 1.131, 15.048], [4.941, 2.192, 16.687], [9.133, 4.485, 21.721], [5.654, 5.619, 18.133], [8.783, 1.782, 16.576], [5.634, 9.737, 21.721], [0.725, 3.824, 17.676], [0.072, 3.456, 14.36], [3.883, 3.191, 21.349], [7.669, 5.28, 15.783], [2.475, 3.363, 10.424], [6.822, 0.449, 12.855], [3.428, 4.458, 14.345], [0.34, 4.599, 10.798], [2.978, 9.934, 11.72]]}, "structure_after_r2SCAN": {"cell_angstrom": [10.5, 10.5, 27.0], "elements": "O O O O O Si O Si O O O O Si O Si O Si O Si O O O O Si O Si Si Si O Si O O O Si O Si Si O Si Si O O Si O O Si O Si O O O O O O O Si Si O O O O Si O O O O O O Si O O Si O O O O Hf O Hf Hf Hf Hf O O O O O O O Hf O O O O O O Hf O Hf Hf O O O O O O Hf O O O O Hf O Hf O O O Hf O Hf O O O O Hf O O O O O Hf Hf Hf O O Hf Hf O O Hf O Hf Hf Hf O Li O Li Li Li", "tags": "111010001010100110011111111010010001111111010010001100111010000001000010112111222221212221211121221211112122112121212222221122122212111112112112111111", "positions_angstrom": [[3.607, 2.233, 9.717], [2.614, 7.556, 9.759], [1.632, 5.14, 10.294], [7.817, 4.798, 7.992], [8.291, 2.477, 11.189], [1.522, 1.25, 6.241], [5.402, 3.393, 7.735], [4.64, 0.647, 6.372], [6.797, 8.833, 11.21], [2.52, 8.545, 5.421], [3.475, 6.336, 11.847], [1.077, 5.396, 6.722], [4.24, 0.85, 9.388], [9.558, 6.74, 7.953], [8.636, 4.002, 6.836], [9.249, 1.06, 9.065], [2.91, 6.042, 10.342], [3.071, 0.876, 6.127], [10.462, 2.067, 8.595], [4.399, 9.369, 12.341], [5.101, 7.224, 13.724], [7.764, 6.993, 9.659], [10.028, 1.261, 13.955], [8.484, 4.03, 11.7], [0.28, 2.563, 10.129], [-0.088, 0.053, 12.958], [5.802, 9.987, 11.695], [1.106, 8.886, 6.139], [7.317, 4.322, 12.723], [4.436, 5.568, 5.74], [0.708, 10.421, 5.678], [9.959, 0.335, 11.443], [4.964, 9.688, 5.739], [10.241, 6.297, 6.534], [1.336, 2.779, 5.636], [9.16, 7.713, 13.632], [4.893, 6.07, 12.581], [-0.136, 7.616, 16.955], [6.21, 0.341, 14.484], [9.441, 1.556, 10.592], [4.058, 5.026, 9.682], [8.95, 4.888, 10.313], [2.011, 4.146, 6.268], [9.706, 9.179, 13.31], [1.316, 8.785, 7.765], [4.153, 4.334, 8.22], [5.465, 1.812, 14.713], [5.995, 3.208, 6.211], [0.04, 7.7, 5.756], [4.352, 5.691, 7.361], [9.893, 4.054, 12.547], [8.114, 7.655, 14.857], [7.597, 3.036, 6.105], [9.241, 5.176, 5.866], [3.048, 10.125, 9.506], [4.33, 8.628, 13.834], [7.302, 7.306, 11.175], [9.753, 3.099, 7.577], [8.532, 7.116, 12.242], [5.626, 4.54, 5.346], [3.855, 8.33, 7.66], [4.02, 8.399, 6.03], [4.667, 7.1, 5.294], [5.421, 1.825, 5.607], [1.115, 1.322, 7.786], [5.373, 0.416, 10.486], [2.792, 3.655, 7.621], [5.012, 0.698, 7.957], [2.661, 8.774, 8.682], [3.067, 4.83, 5.226], [4.843, 4.659, 13.345], [8.626, 5.834, 8.922], [6.508, 2.563, 17.078], [5.159, 9.623, 14.819], [1.663, 1.93, 21.744], [3.224, 0.622, 15.964], [3.325, 9.82, 17.622], [4.713, 4.014, 15.891], [6.913, 8.328, 21.317], [1.661, 5.742, 20.222], [-0.087, 8.329, 21.32], [-0.087, 3.078, 21.319], [6.913, 6.855, 19.929], [0.054, 2.063, 16.325], [-0.088, 9.58, 19.735], [-0.097, 6.852, 14.307], [-0.087, 1.606, 19.929], [5.164, 7.183, 21.743], [-0.087, 4.33, 19.736], [3.364, 5.01, 17.256], [8.661, 9.622, 21.69], [2.565, 5.775, 15.561], [1.522, 5.321, 18.088], [8.915, 0.224, 17.908], [8.662, 1.93, 21.743], [2.752, 3.084, 17.258], [3.413, 8.328, 21.32], [6.912, 1.605, 19.929], [6.364, 3.824, 14.472], [5.162, 5.742, 20.221], [6.075, 6.319, 11.502], [8.807, 3.276, 17.838], [-0.263, 4.707, 15.954], [2.802, 8.428, 14.239], [1.662, 7.181, 21.745], [1.662, 2.906, 14.344], [5.162, 0.492, 20.218], [8.662, 7.181, 21.744], [1.596, 0.126, 18.136], [0.748, 9.744, 15.79], [3.41, 4.328, 19.738], [-0.063, 9.514, 17.615], [6.912, 9.579, 19.733], [1.608, 7.497, 15.519], [3.411, 9.578, 19.736], [2.782, 8.04, 17.084], [1.66, 9.623, 21.693], [1.662, 0.493, 20.22], [-0.087, 6.856, 19.93], [8.663, 0.493, 20.218], [5.162, 1.932, 21.744], [5.162, 4.374, 21.695], [4.876, 0.576, 17.998], [8.45, 5.857, 18.008], [6.912, 3.077, 21.32], [3.413, 1.606, 19.93], [8.238, 2.89, 14.886], [3.412, 6.854, 19.933], [6.91, 4.329, 19.736], [1.66, 4.372, 21.696], [6.947, 4.48, 17.667], [8.663, 5.742, 20.22], [8.99, 6.359, 16.118], [1.531, 0.087, 13.118], [7.442, 0.259, 15.476], [1.494, 0.997, 15.03], [4.49, 2.089, 16.625], [8.662, 4.371, 21.692], [5.197, 5.479, 18.083], [8.341, 1.684, 16.581], [5.163, 9.623, 21.692], [0.283, 3.718, 17.668], [-0.306, 3.329, 14.384], [3.413, 3.077, 21.32], [7.251, 5.156, 15.746], [2.306, 3.356, 10.149], [6.554, 0.278, 12.894], [3.153, 4.333, 14.362], [0.22, 4.539, 10.949], [2.661, 9.914, 11.689]]}, "run_times": ["melt and quench of 2 cells with the learned potential PET-MAD, 64 runs (150 atoms): 2,123 to 4,184 s each on 4 vCPUs (AMD EPYC, Intel Xeon).", "r²SCAN relaxation, 127 runs (150 atoms): 63 to 584 s each on 16 vCPUs (AMD EPYC, Intel Xeon).", "HSE06 single point, 4 runs (150 atoms): 293 to 664 s each on 16 vCPUs (AMD EPYC)."]}